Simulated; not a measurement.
{"formula": "KYGe2Cl8", "space_group": "P-1", "property": "orbital make-up of the electronic states", "method": {"name": "r²SCAN+rVV10, with Löwdin's projections of the states", "program": "our DFT code", "known_error": "In our tests on 61 crystals, our DFT code and VASP agreed within 0.05 eV on a centre and 1 point on a share nine times in ten, but another choice of orbitals often changes a share by 10 to 60% of itself, and typically moves a centre by 0.1 eV, or by 0.3 for an early metal's d and 0.7 for a metal's p."}, "notes": ["Our DFT code projects the states on free atoms' orbitals, made orthogonal by Löwdin's method, and our own script averages over energy, so counts and shares are approximate.", "A shell's centre is the mean energy of the middle 80% of its filled states, over all its element's atoms, and its marks are the means around their 10% and 90% points. Its count includes its share of the bonds, so a formally empty shell has one too.", "Energies are from the valence-band top, and states are counted down to −17 eV. A shell may have gaps between its marks, so its centre is a mean and needn't be a level. Weight in a distant band can pull a mark far out, and the centre too.", "The shares of the highest filled and the lowest empty state are means over any states that are degenerate with them. Those within 0.3 eV can differ, since a flatter band nearby can outweigh that state.", "The rest of the states lies in shells that aren't named, such as most elements' outer s, or in no orbital, as between the atoms. Most metals' empty p shells aren't projected on, so their neighbours' counts and shares take in part of that weight.", "The d shell of Y is wide enough to take in part of the neighbours' states, so its weight in the filled states can be too high.", "The remaining notes are on the crystal's structure and ground state.", "The gap of a halide in r²SCAN+rVV10 is typically 25 to 35% too narrow, by our tests."], "structure": {"cell": {"a": 5.945, "b": 6.673, "c": 8.779, "alpha": 84.95, "beta": 89.04, "gamma": 88.31}, "sites": [["K", "1a", 0, 0, 0], ["Y", "1b", 0, 0, 0.5], ["Ge", "2i", 0.488, 0.4683, 0.2537], ["Cl", "2i", 0.2274, 0.8258, 0.291], ["Cl", "2i", 0.2472, 0.3321, 0.4623], ["Cl", "2i", 0.2769, 0.866, 0.7238], ["Cl", "2i", 0.258, 0.3767, 0.0669]], "relaxed_in": "r²SCAN+rVV10", "starting_structure": "a calculated one from the Alexandria database"}, "values": {"filled_shells": {"K 3p": {"electrons_per_atom": 6.0, "centre_eV": -11.79, "lower_mark_eV": -11.8, "upper_mark_eV": -11.7}, "Y 4d": {"electrons_per_atom": 1.6, "centre_eV": null, "lower_mark_eV": null, "upper_mark_eV": -1.3}, "Ge 4s": {"electrons_per_atom": 1.9, "centre_eV": -5.16, "lower_mark_eV": -9.8, "upper_mark_eV": -0.2}, "Ge 4p": {"electrons_per_atom": 1.5, "centre_eV": null, "lower_mark_eV": null, "upper_mark_eV": -0.7}, "Cl 3p": {"electrons_per_atom": 5.4, "centre_eV": -2.05, "lower_mark_eV": -3.7, "upper_mark_eV": -0.9}}, "shares_within_0.3_eV_of_the_valence_band_top_percent": {"Cl 3p": 62, "Ge 4s": 25, "Ge 4p": 10, "Y 4d": 1, "the rest": 2}, "shares_within_0.3_eV_of_the_conduction_band_bottom_percent": {"Ge 4p": 45, "Y 4d": 37, "Cl 3p": 8, "Ge 4s": 1, "the rest": 10}, "shares_of_the_highest_filled_state_percent": {"Cl 3p": 61, "Ge 4s": 28, "Ge 4p": 10, "the rest": 1}, "shares_of_the_lowest_empty_state_percent": {"Ge 4p": 50, "Y 4d": 31, "Cl 3p": 8, "Ge 4s": 1, "the rest": 10}}, "ground_state": {"method": "r²SCAN+rVV10", "program": "our DFT code", "energy_above_hull_meV_per_atom": 60, "magnetic_order": "none"}, "notes_on_the_results": {"notes": ["Part of Y 4d lies far down, among the s bands, which pull its lower mark down to −14.3 eV, and can pull its centre too, which comes out at −4.07 eV, so neither is given as a value.", "Part of Ge 4p lies far down, among the s bands, which pull its lower mark down to −14.5 eV, and can pull its centre too, which comes out at −4.38 eV, so neither is given as a value.", "The highest energy at which K 3p holds most of the states is −11.73 eV, and the next band begins 4.55 eV above that."]}, "run_times": {"this_property": ["Our DFT code, r²SCAN+rVV10 single point with density of states (12 atoms, 60 k-points, 630-point k-mesh for the density of states): 49 s on 16 vCPUs (Intel Xeon)."]}}